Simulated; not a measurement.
{"formula": "La2CuPtO6", "space_group": "P2_1/c", "property": "orbital make-up of the electronic states", "method": {"name": "r²SCAN+U (U = 3 eV on Cu), with Löwdin's projections of the states", "program": "our DFT code", "known_error": "In our tests on eleven compounds of Cr to Ni, VASP's U, which acts on other orbitals than our DFT code's, gave the d states 1 to 9 points more of the valence edge, in one made the lowest empty state another band's, and moved the d states' centre up by up to 0.4 eV and the anion's p down by up to 0.6 in the five where those were compared, while another choice of orbitals often changes a share by 10 to 60% of itself."}, "notes": ["Our DFT code projects the states on free atoms' orbitals, made orthogonal by Löwdin's method, and our own script averages over energy, so counts and shares are approximate.", "A shell's centre is the mean energy of the middle 80% of its filled states, over all its element's atoms, and its marks are the means around their 10% and 90% points. Its count includes its share of the bonds, so a formally empty shell has one too.", "What a shell has below the lowest energy that is counted, as in the 2s bands of N, O and F, is left out, so its count can be short.", "Energies are from the valence-band top, and states are counted down to −12 eV. A shell may have gaps between its marks, so its centre is a mean and needn't be a level. Weight in a distant band can pull a mark far out, and the centre too.", "The U lowers the filled states of the shell that it acts on and raises the empty ones, so these figures depend on its size.", "The shares of the highest filled and the lowest empty state are means over any states that are degenerate with them. Those within 0.3 eV can differ, since a flatter band nearby can outweigh that state.", "The rest of the states lies in shells that aren't named, such as most elements' outer s, or in no orbital, as between the atoms. Most metals' empty p shells aren't projected on, so their neighbours' counts and shares take in part of that weight.", "The d shell of La is wide enough to take in part of the neighbours' states, so its weight in the filled states can be too high.", "The f shell of La is empty in the free atom, so its count is mixed in from other states, and its weight in the filled states depends much on the projection.", "These states are calculated without spin–orbit coupling, which would split Pt 5d.", "The remaining notes are on the crystal's structure and ground state.", "In our tests on ten oxides and oxychlorides of divalent Cu, the gap in r²SCAN with a U missed measured ones by 0.4 eV on average, and was from 1.0 too narrow to 0.4 too wide.", "r²SCAN+U can choose the wrong magnetic order, or give one to a crystal that really has none.", "Where Cu is beyond divalent, the gap and the moments can be false: r²SCAN with a U gave both to LaCuO₃, whose films are paramagnetic metals (Wang et al., arXiv:2504.07369, 2025)."], "caution": "The crystal's structure or ground state is in some doubt; see the notes after the results.", "structure": {"cell": {"a": 5.628, "b": 5.865, "c": 9.464, "beta": 125.98}, "sites": [["La", "4e", 0.2632, 0.0594, 0.75], ["Cu", "2a", 0, 0, 0], ["Pt", "2d", 0.5, 0, 0.5], ["O", "4e", 0.1537, 0.0268, 0.2454], ["O", "4e", 0.2522, 0.6953, 0.0452], ["O", "4e", 0.3553, 0.2113, 0.0466]], "relaxed_in": "r²SCAN+U (U = 3 eV on Cu)", "starting_structure": "a calculated one from the Alexandria database"}, "values": {"filled_shells": {"La 5d": {"electrons_per_atom": 1.1, "centre_eV": -3.43, "lower_mark_eV": -5.8, "upper_mark_eV": -1.1}, "La 4f": {"electrons_per_atom": 0.2, "centre_eV": -2.34, "lower_mark_eV": -5.0, "upper_mark_eV": -0.6}, "Cu 3d": {"electrons_per_atom": 9.2, "centre_eV": -3.97, "lower_mark_eV": -5.8, "upper_mark_eV": -1.7}, "Pt 5d": {"electrons_per_atom": 7.6, "centre_eV": -3.7, "lower_mark_eV": -6.2, "upper_mark_eV": -0.3}, "O 2p": {"electrons_per_atom": 4.9, "centre_eV": -2.96, "lower_mark_eV": -5.8, "upper_mark_eV": -0.8}}, "shares_within_0.3_eV_of_the_valence_band_top_percent": {"O 2p": 56, "Pt 5d": 33, "Cu 3d": 4, "La 5d": 3, "La 4f": 1, "the rest": 3}, "shares_within_0.3_eV_of_the_conduction_band_bottom_percent": {"Cu 3d": 53, "O 2p": 25, "Pt 5d": 14, "La 5d": 1, "La 4f": 1, "the rest": 7}, "shares_of_the_highest_filled_state_percent": {"O 2p": 59, "Pt 5d": 29, "Cu 3d": 6, "La 4f": 1, "La 5d": 1, "the rest": 2}, "shares_of_the_lowest_empty_state_percent": {"Cu 3d": 48, "O 2p": 24, "Pt 5d": 18, "La 5d": 2, "La 4f": 1, "the rest": 7}, "other_spins_edge_below_the_valence_band_top_eV": 0.01, "other_spins_edge_above_the_conduction_band_bottom_eV": 1.34, "top_and_bottom_have_opposite_spins": false}, "ground_state": {"method": "r²SCAN+U", "program": "our DFT code", "energy_above_hull_meV_per_atom": 0, "magnetic_order": "ferromagnetic"}, "notes_on_the_results": {"notes": ["The remaining notes are on the crystal's structure and ground state.", "The electrons with a U may settle in several states, and this is the lowest that a search found in this cell."]}, "run_times": {"this_property": ["Our DFT code, r²SCAN+U single point with density of states (20 atoms, 100 k-points, 800-point k-mesh for the density of states, spin-polarised): 1.7 min on 16 vCPUs (AMD EPYC)."]}}